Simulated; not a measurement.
{"material": "amorphous Ge₃₄Te₅₀S₁₆", "family": "selector and phase-change alloys", "design": {"base": "Te", "second": "Ge", "second_percent": 34, "third": "S", "third_percent": 16, "fourth": null, "fourth_percent": 0}, "nominal_atomic_percent": {"Ge": 34.0, "S": 16.0, "Te": 50.0}, "method": "One cell of this glass, which learned potentials quenched from the melt and DFT then relaxed. One cell's values scatter about the glass's. The melts were cooled under a load, which was chosen to bring six trial glasses near their measured densities. So fast a quench leaves more disorder than a real glass has, and the composition may really crystallise or unmix. VASP then calculated the cells in r²SCAN+rVV10 at one k-point, without spin. A cell counts as relaxed if no force is over 0.15 eV/Å. A learned potential proposes how the ions follow a strain or a field, and directions in which it slides are pinned. That can leave one cell's modulus a fifth too high. The moduli are Voigt's averages, an upper bound. Neighbours are counted within 0.4 Å of the sum of their covalent radii but not across four-membered rings, and their means are over the atoms. The mean bond length averages each kind of bond's median. The formation energy is from the elements' crystals and molecules, whose runs had their own cutoff and k-meshes, with no correction. The electrons' responses are plain r²SCAN's. The spectrum is of independent electrons on a finer mesh, with the empty bands raised by HSE06's shift. Tauc's line is fitted where α is 100,000 to 400,000 per cm. The index is at 1550 nm, from that spectrum alone. The index leaves out the defects' absorption, below the Tauc gap or under 0.25 eV in r²SCAN. A nearly gapless cell's index can be a fifth from the others'.", "check_against_measurements": {"summary": "Against measurements on chalcogenide films and glasses, this method's mean error, and its root-mean-square error in a change, were: density 3% low and 4% (32 cases, and 1 with no value); Young's modulus 14% low and 20% (32 cases); index 7% high and 11% (18 cases); dielectric constant κ 4% high and 24% (8 cases, and 2 with no value); Tauc gap 22% low and 29% (27 cases). Over amorphous materials of all sorts, they were 1% high and 2% for 50 bond lengths, and 1% high and 13% for 53 coordination numbers. Between like materials the Tauc gap did no better than predicting no change. There were too few cases to judge dielectric constant κ. No formation energy or thermal conductivity was compared.", "properties": {"density": {"bar": "met", "least_change_taken_as_resolved": "10%"}, "Young's modulus": {"bar": "missed, with an error in a change of 20%, against a bar of 13% and 44% for predicting no change", "least_change_taken_as_resolved": "22%"}, "refractive index": {"bar": "missed, with an error in a change of 11%, against a bar of 3.5% and 22% for predicting no change", "least_change_taken_as_resolved": "13%"}, "mean bond length": {"bar": "missed, with an error in a change of 2.7% among films, against a bar of 2% and 22% for predicting no change", "least_change_taken_as_resolved": "4%"}, "mean coordination number": {"bar": "missed, with an error in a change of 13% (15% among films), against a bar of 10% and 69% for predicting no change", "least_change_taken_as_resolved": "17%"}}, "failed": {"Tauc gap, between like materials": "an error in a change of 29%, against a bar of 9% and 24% for predicting no change"}}, "atoms_in_the_cell": {"Ge": 34, "S": 16, "Te": 50}, "density_g_per_cm3": 4.816, "youngs_modulus_gpa": 19.792, "mean_coordination": 2.68, "mean_bond_length_angstrom": 2.559, "formation_energy_ev_per_atom": -0.012, "bulk_modulus_gpa": 16.567, "shear_modulus_gpa": 7.607, "failures": [], "structure_from_the_learned_potential": {"cubic_cell_side_angstrom": 14.679, "positions_angstrom": {"Ge": [[13.112, 9.76, 0.922], [0.98, 13.205, 6.561], [0.457, 12.506, 1.047], [0.056, 4.046, 5.547], [5.453, 8.445, 10.575], [3.778, 12.551, 13.546], [4.374, 13.134, 8.291], [5.958, 3.244, 6.59], [4.699, 9.53, 12.652], [7.546, 1.662, 3.555], [1.22, 4.951, 2.197], [7.851, 2.212, 9.21], [6.314, 14.565, 0.333], [10.775, 9.931, 3.89], [9.541, 3.807, 6.56], [12.141, 2.313, 3.817], [4.966, 10.015, 7.261], [7.349, 11.532, 3.253], [10.587, 0.074, 6.323], [12.331, 11.841, 8.825], [2.391, 6.286, 13.726], [3.566, 1.526, 9.487], [9.082, 10.858, 10.641], [11.382, 6.878, 5.273], [9.563, 2.051, 0.669], [3.437, 11.121, 5.662], [10.599, 0.329, 8.896], [2.529, 6.009, 9.883], [0.545, 6.368, 8.225], [6.56, 9.85, 0.567], [5.958, 9.524, 3.921], [10.437, 7.064, 12.785], [8.402, 0.379, 12.242], [1.22, 1.345, 2.377]], "S": [[8.292, 11.018, 1.308], [14.487, 4.222, 7.73], [0.403, 10.4, 1.795], [10.406, 10.7, 8.735], [4.345, 0.011, 13.973], [4.697, 11.694, 11.744], [1.246, 11.012, 5.824], [10.153, 2.506, 9.397], [5.982, 11.613, 8.462], [11.542, 10.976, 2.016], [5.22, 0.048, 9.55], [7.02, 9.324, 13.192], [10.709, 5.836, 7.083], [3.739, 9.868, 3.867], [11.567, 2.209, 6.089], [7.793, 13.488, 13.733]], "Te": [[0.042, 1.498, 4.786], [6.03, 13.792, 2.854], [2.217, 13.639, 2.558], [12.98, 5.156, 3.959], [9.803, 6.318, 10.373], [4.957, 5.96, 13.755], [8.562, 4.355, 3.838], [5.84, 4.638, 4.406], [12.576, 9.186, 5.615], [10.691, 4.393, 1.11], [12.741, 12.834, 6.417], [3.448, 8.78, 8.907], [4.061, 13.674, 5.756], [13.953, 1.437, 0.611], [0.936, 4.088, 13.783], [13.001, 10.399, 13.06], [7.86, 8.609, 9.537], [3.194, 2.976, 2.247], [3.474, 2.841, 7.243], [10.308, 9.711, 13.072], [1.136, 7.524, 5.93], [6.805, 8.614, 6.153], [7.23, 4.751, 8.256], [9.303, 11.852, 4.905], [9.533, 7.625, 3.58], [7.012, 2.579, 11.842], [12.429, 13.887, 10.461], [1.629, 7.76, 11.747], [12.874, 13.728, 1.515], [8.446, 13.846, 9.933], [14.229, 10.173, 9.452], [8.8, 5.924, 14.501], [12.783, 7.24, 1.146], [6.926, 2.442, 0.656], [1.879, 12.555, 9.18], [1.199, 3.78, 11.015], [5.498, 5.872, 11.048], [10.649, 1.366, 13.09], [6.272, 7.765, 2.092], [4.184, 10.966, 0.868], [2.288, 5.256, 4.751], [4.005, 2.812, 11.668], [2.309, 7.23, 1.431], [1.161, 12.592, 13.208], [12.364, 4.991, 10.4], [12.848, 6.243, 13.095], [7.508, 1.112, 6.353], [12.979, 7.581, 9.039], [1.174, 0.543, 9.74], [9.842, 0.427, 2.705]]}}, "structure_relaxed_by_dft": {"cubic_cell_side_angstrom": 14.779, "positions_angstrom": {"Ge": [[13.106, 9.918, 0.918], [0.994, 13.368, 6.466], [0.453, 12.57, 1.112], [0.143, 4.235, 5.453], [5.485, 8.403, 10.641], [3.771, 12.586, 13.622], [4.371, 13.232, 8.346], [5.937, 3.359, 6.679], [4.642, 9.581, 12.679], [7.754, 1.823, 3.625], [1.135, 4.811, 2.162], [8.073, 2.352, 9.215], [6.374, 14.525, 0.245], [10.901, 10.108, 3.957], [9.676, 3.975, 6.598], [12.199, 2.561, 3.747], [4.948, 10.044, 7.32], [7.387, 11.559, 3.256], [10.777, 0.218, 6.298], [12.455, 11.895, 8.945], [2.218, 6.307, 13.968], [3.627, 1.551, 9.579], [9.113, 10.896, 10.697], [11.53, 7.032, 5.243], [9.735, 1.889, 0.584], [3.459, 11.187, 5.709], [10.786, 0.388, 8.915], [2.33, 6.017, 10.072], [0.485, 6.4, 8.266], [6.56, 9.854, 0.534], [5.998, 9.554, 3.94], [10.436, 7.06, 12.792], [8.532, 0.209, 12.204], [1.325, 1.306, 2.471]], "S": [[8.311, 11.0, 1.308], [14.437, 4.361, 7.633], [0.332, 10.449, 1.799], [10.555, 10.708, 8.85], [4.338, 14.727, 14.1], [4.674, 11.775, 11.789], [1.256, 11.121, 5.869], [10.346, 2.582, 9.445], [5.844, 11.585, 8.694], [11.576, 11.164, 2.056], [5.243, 0.02, 9.651], [6.982, 9.368, 13.237], [10.734, 6.021, 7.037], [3.776, 9.925, 3.918], [11.65, 2.412, 6.035], [7.735, 13.423, 13.633]], "Te": [[14.738, 1.659, 4.753], [6.098, 13.807, 2.782], [2.165, 13.638, 2.745], [13.267, 5.489, 3.841], [9.961, 6.392, 10.3], [4.806, 5.919, 13.85], [8.7, 4.442, 3.891], [5.975, 4.779, 4.498], [12.683, 9.359, 5.694], [10.777, 4.283, 1.009], [12.885, 12.963, 6.525], [3.509, 8.616, 8.905], [4.331, 13.683, 5.759], [14.322, 1.338, 0.529], [0.647, 4.246, 14.328], [12.95, 10.524, 13.147], [7.929, 8.584, 9.602], [3.267, 2.973, 2.498], [3.461, 2.824, 7.318], [10.275, 9.719, 13.167], [1.335, 7.626, 6.105], [6.903, 8.76, 6.218], [7.236, 4.817, 8.394], [9.341, 11.98, 4.936], [9.631, 7.85, 3.611], [7.179, 2.419, 11.79], [12.581, 13.989, 10.529], [1.449, 7.724, 11.912], [13.022, 13.874, 1.543], [8.629, 13.898, 9.845], [14.398, 10.301, 9.567], [8.866, 5.845, 14.569], [12.713, 7.395, 1.072], [7.082, 2.301, 0.504], [1.814, 12.832, 9.136], [1.33, 3.734, 11.113], [5.268, 5.775, 11.123], [10.845, 0.813, 13.237], [6.221, 7.78, 2.078], [4.174, 10.936, 0.795], [2.475, 5.38, 4.98], [3.858, 2.788, 11.834], [2.189, 7.173, 1.611], [1.141, 12.655, 13.354], [12.485, 4.945, 10.455], [12.873, 6.33, 13.174], [7.53, 1.228, 6.421], [13.16, 7.632, 9.309], [1.15, 0.795, 9.725], [10.015, 0.494, 2.812]]}}, "run_times": ["melt and quench on a learned NEP in LAMMPS, and an anneal on PET-MAD-S 1.6, 6 runs (100 atoms): 845 to 1,096 s each on 4 vCPUs (AMD EPYC).", "r²SCAN+rVV10 relaxation in VASP, 6 runs (100 atoms): 589 to 1,373 s each on 16 vCPUs (AMD EPYC).", "r²SCAN response to a field in VASP, 4 runs (100 atoms): 1,687 to 5,122 s each on 16 vCPUs (AMD EPYC, Intel Xeon).", "r²SCAN+rVV10 force constants in VASP, 4 runs (100 atoms): 483 to 749 s each on 16 vCPUs (AMD EPYC, Intel Xeon).", "r²SCAN+rVV10 elastic constants in VASP, 6 runs (100 atoms): 677 to 1,583 s each on 16 vCPUs (AMD EPYC, Intel Xeon).", "HSE06 levels in VASP, 4 runs (100 atoms): 136 to 255 s each on 16 vCPUs (AMD EPYC).", "r²SCAN optical spectrum in VASP, 4 runs (100 atoms): 553 to 1,077 s each on 16 vCPUs (AMD EPYC)."]}